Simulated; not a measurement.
{"film": "amorphous InGaZnO₄", "defect": "one H in an oxygen vacancy", "method": "Plane-wave PAW DFT in VASP 6.6.1, with the potentials In_d, Ga_d_GW, Zn, O and H, at 450 eV, in a periodic amorphous cell of about 72 metal atoms, made self-consistent at the one k-point (¼, ¼, ¼). Each run begins with a rough one in PBEsol, which in a charged cell gives a BRMIX warning, as it starts from neutral atoms. Every run is a single point at a structure that r²SCAN relaxed in our DFT code, in a cell that a learned potential had quenched. A defect's structure is a minimum from a search about one site. It needn't be the lowest there, nor its charge the stable one. The cell has one defect for about 100 O, and a uniform background cancels any charge. Its O are matched to the perfect film's by the least movement, which also names any vacant site, and a distance from the defect is from the nearest of that site and its H. r²SCAN and LAK are meta-GGAs, and HSE06 is a screened hybrid. A quadrupole coupling, as NMR sees it, is C_Q = eQV_zz/h, where V_zz is the largest principal value in size of the electric field gradient at the nucleus, with the atoms at rest and no spin. η is that tensor's asymmetry, from 0 to 1, and near 1 the sign of C_Q means little. Q is 2.85783 for ²H, −25.58 for ¹⁷O, 772 for ¹¹⁵In, 107 for ⁷¹Ga and 122 for ⁶⁷Zn, in mb (Pyykkö, Mol. Phys. 116, 1328, 2018), the last good to 8%. The cores are frozen, so their polarisation is left out. The atoms described are any H, any hydroxyl's O, the nearest metal to any H on metal and, where electrons are trapped, the nearby metal or pair of metals whose spheres gain most s electrons in r²SCAN. Beside an H, those must also match the metals that hold the electrons in our DFT code. If that leaves no O or no metal, the most changed one is added, which is that within 4 Å whose 1s level the defect moves most, up or down. In, Ga and Zn count as bonded to O within 2.65, 2.35 and 2.5 Å, and to H within 2.45, 2.2 and 2.25, and H to O within 1.3.", "film's_making": "The film is modelled by 8 cubic, periodic and stoichiometric cells of 168 atoms, with no surface and no hydrogen of their own. A learned potential cooled each from a melt, at 10 K/ps from 1,900 to 700 K, at no pressure. r²SCAN relaxed the cells to zero pressure, though a cube keeps a shear stress of about 1 GPa, and aged them: it put a vacancy (neutral, and +2) or a proton at each O, or a hydride beside each metal atom, relaxed, undid that and relaxed again, and kept any form that was over 0.04 eV lower with no O–O or metal–metal bond. A wider search can still find lower ones. A sputtered or ALD film isn't made so, and its structure may differ.", "known_errors": "Against PySCF's r²SCAN with all electrons in 11 small molecules, the gradients at In, Ga and Zn were on average 10 to 12% too small with the usual potentials, and 2 to 4% with semicore ones, which free the next s and p shells. With either they were about 4% too small at O, and 3% too large at H. In four cells of amorphous InGaZnO₄, semicore potentials raised In's by 10%, Ga's by 9% and Zn's by 4%. No value here is corrected for that. In five defects' cells with the usual potentials, a cutoff of 600 eV or four k-points moved an element's in r²SCAN by under 1% on average. No larger cell was tried, and no second code has repeated a film.", "lab_check": "Against seven measured couplings of Zn, Ga and O in crystalline oxides and hydroxides, r²SCAN's median miss was 20%, which misses our bar of 15%, LAK's 20% and HSE06's 18%. r²SCAN's were 20 to 26% too small at three Ga, 43% at the one Zn, and up to 17% too large at three O. With semicore potentials, which we tried afterwards, its median miss was 18%. We found none at In or H, or in a film.", "series": "Quadrupole couplings: single H atoms in oxygen vacancies in amorphous InGaZnO₄", "cell": {"name": "cell 4, site 136", "atoms_with_no_defect": "In24 Ga24 Zn24 O96", "side_Å": 12.96, "film's_density_g/cm³": 5.84}, "charge": "+1", "hydrogen_is": "H on metal", "metals_about_the_vacant_site_in_the_perfect_film": "In3Ga", "atoms_within_4_Å_of_the_defect_or_described_below,_by_their_numbers_in_this_cell,_xyz_in_Å": "the vacant site: 0.66 0.37 0.08; H 167: 0.00 0.00 0.00; In 17: 0.72 0.14 -1.76; In 18: -1.43 0.37 1.27; O 137: 2.41 -0.50 -0.63; In 8: 1.91 -0.44 1.59; Ga 31: 1.43 2.59 0.14; O 117: 1.77 1.67 1.71; O 132: 0.15 2.39 -1.17; O 105: 0.00 -0.61 2.45; O 165: -2.47 0.95 -0.54; O 77: -0.44 -1.43 -2.38; O 138: -1.10 2.57 1.19; Ga 44: -1.69 2.60 -0.64; O 123: -0.81 -3.02 0.52; O 98: 3.05 2.40 -0.83; Ga 42: -0.90 -2.86 -1.30; O 118: -3.02 -1.26 1.03; In 21: 4.21 0.61 -0.66; O 136: 1.57 1.11 -3.37; O 157: 2.77 -2.40 1.23; O 163: 1.51 -3.21 -1.03; Zn 70: -3.66 -0.59 -0.95; Ga 39: 3.23 -2.48 -0.66", "about_this_form": ["The film doesn't go back once this defect is undone, so its changes include a lasting rearrangement."], "nuclei": [{"nucleus": "²H of atom 167", "is": "an H on metal", "neighbours_(and_how_many_O_each_metal_has)": "In at 1.91 Å (4 O), In at 1.95 Å (5 O); nearest O at 2.53 and 2.54 Å", "C_Q_MHz": {"r²SCAN": 0.057, "LAK": 0.059, "HSE06": 0.059}, "η": {"r²SCAN": 0.22, "LAK": 0.22, "HSE06": 0.21}}, {"nucleus": "¹⁷O of atom 132", "is": "the most changed O within 4 Å", "neighbours_(and_how_many_O_each_metal_has)": "Ga at 1.84 Å (4 O), Ga at 1.93 Å (4 O), Zn at 2.11 Å (5 O), In at 2.39 Å (4 O)", "from_the_defect_Å": 2.43, "in_the_perfect_film": "Ga at 1.84 Å (4 O), Ga at 1.92 Å (6 O), Zn at 1.92 Å (4 O)", "moved_from_there_Å": 0.33, "in_the_perfect_film_in_r²SCAN": {"C_Q_MHz": 4.64, "η": 0.3}, "C_Q_MHz": {"r²SCAN": -3.32, "LAK": -3.2, "HSE06": -3.42}, "η": {"r²SCAN": 0.39, "LAK": 0.41, "HSE06": 0.39}}, {"nucleus": "¹¹⁵In of atom 17", "is": "the nearest metal to an H on metal", "neighbours": "O at 2.05, 2.06, 2.13 and 2.39 Å; H at 1.91 Å; nearest metal Zn at 3.17 Å", "from_the_defect_Å": 1.86, "in_the_perfect_film": "O at 2.03, 2.03, 2.05 and 2.11 Å; nearest metal Zn at 3.22 Å", "moved_from_there_Å": 0.41, "in_the_perfect_film_in_r²SCAN": {"C_Q_MHz": 221, "η": 0.34}, "C_Q_MHz": {"r²SCAN": 275, "LAK": 271, "HSE06": 290}, "η": {"r²SCAN": 0.76, "LAK": 0.77, "HSE06": 0.77}}], "other_atoms_within_4_Å": {"columns": "the atom (and its neighbours), its distance from the defect in Å, C_Q in MHz in the perfect film in r²SCAN, the same here in r²SCAN, LAK and HSE06, and η here in r²SCAN", "rows": ["In 18 (5 O and 1 H, was 6 O) 1.95 -152 227 225 238 0.30", "O 137 (In3Ga, was In2Ga) 2.08 3.48 -1.04 -0.98 -1.12 0.66", "In 8 (5 O) 2.12 -126 174 173 183 0.96", "Ga 31 (4 O, was 6 O) 2.35 13.6 -15.9 -16.0 -16.7 0.73", "O 117 (In2Ga, was In3Ga) 2.36 5.10 5.99 5.65 6.21 0.19", "O 105 (In3) 2.53 5.02 5.74 5.20 6.08 0.05", "O 165 (InGaZn) 2.70 5.10 4.72 4.31 4.97 0.91", "O 77 (In2Ga) 2.81 5.38 5.17 4.78 5.44 0.68", "O 138 (InGa2) 3.03 -4.30 4.57 4.35 4.69 0.99", "Ga 44 (4 O) 3.16 24.7 22.1 22.2 23.0 0.93", "O 123 (InGa2) 3.17 4.78 4.97 4.57 5.22 0.03", "O 98 (In2GaZn) 3.26 0.80 1.54 1.47 1.54 0.75", "Ga 42 (4 O) 3.26 19.8 19.8 20.0 20.4 0.53", "O 118 (InGa2Zn) 3.44 3.16 2.80 2.67 2.89 0.80", "In 21 (6 O) 3.63 230 216 212 226 0.58", "O 136 (In2Zn) 3.64 4.93 4.75 4.37 4.95 0.55", "O 157 (In2Ga2) 3.66 -1.23 -1.41 -1.41 -1.38 0.78", "O 163 (In2Ga) 3.69 4.18 4.43 4.14 4.65 0.07", "Zn 70 (5 O) 3.82 -16.2 -13.3 -13.6 -13.9 0.70", "Ga 39 (6 O) 3.91 -6.5 20.5 20.8 21.1 0.45"]}, "run_times": ["r²SCAN ground state, with core levels and field gradients, in VASP, 2 runs (168 atoms): 1,664 to 1,881 s each on 16 vCPUs (Intel Xeon).", "LAK ground state, with core levels and field gradients, in VASP (168 atoms): 1,917 s on 16 vCPUs (Intel Xeon).", "HSE06 ground state, with core levels and field gradients, in VASP (168 atoms): 2,234 s on 16 vCPUs (Intel Xeon)."]}